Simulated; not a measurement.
{"formula": "MnZr2TaO8", "space_group": "C2/m", "property": "orbital make-up of the electronic states", "method": {"name": "r²SCAN+U (U = 1.7 eV on Mn), with Löwdin's projections of the states", "program": "our DFT code", "known_error": "In our tests on eleven compounds of Cr to Ni, VASP's U, which acts on other orbitals than our DFT code's, gave the d states 1 to 9 points more of the valence edge, in one made the lowest empty state another band's, and moved the d states' centre up by up to 0.4 eV and the anion's p down by up to 0.6 in the five where those were compared, while another choice of orbitals often changes a share by 10 to 60% of itself."}, "notes": ["Our DFT code projects the states on free atoms' orbitals, made orthogonal by Löwdin's method, and our own script averages over energy, so counts and shares are approximate.", "A shell's centre is the mean energy of the middle 80% of its filled states, over all its element's atoms, and its marks are the means around their 10% and 90% points. Its count includes its share of the bonds, so a formally empty shell has one too.", "What a shell has below the lowest energy that is counted, as in the 2s bands of N, O and F, is left out, so its count can be short.", "Energies are from the valence-band top, and states are counted down to −12 eV. A shell may have gaps between its marks, so its centre is a mean and needn't be a level. Weight in a distant band can pull a mark far out, and the centre too.", "The U lowers the filled states of the shell that it acts on and raises the empty ones, so these figures depend on its size.", "The shares of the highest filled and the lowest empty state are means over any states that are degenerate with them. Those within 0.3 eV can differ, since a flatter band nearby can outweigh that state.", "The rest of the states lies in shells that aren't named, such as most elements' outer s, or in no orbital, as between the atoms. Most metals' empty p shells aren't projected on, so their neighbours' counts and shares take in part of that weight.", "These states are calculated without spin–orbit coupling, which would split Ta 5d.", "The remaining notes are on the crystal's structure and ground state.", "In our tests on oxides, the gap in r²SCAN with a U missed measured ones by 0.5 eV on average, and was about as often too wide as too narrow.", "r²SCAN+U can choose the wrong magnetic order, or give one to a crystal that really has none."], "caution": "The crystal's structure or ground state is in some doubt; see the notes after the results.", "values": {"filled_shells": {"Mn 3d": {"electrons_per_atom": 4.9, "centre_eV": -3.57, "lower_mark_eV": -5.3, "upper_mark_eV": -1.0}, "Zr 4d": {"electrons_per_atom": 1.7, "centre_eV": -3.83, "lower_mark_eV": -5.4, "upper_mark_eV": -1.8}, "Ta 5d": {"electrons_per_atom": 2.3, "centre_eV": -4.36, "lower_mark_eV": -5.5, "upper_mark_eV": -2.2}, "O 2p": {"electrons_per_atom": 4.9, "centre_eV": -2.9, "lower_mark_eV": -5.1, "upper_mark_eV": -1.1}}, "shares_within_0.3_eV_of_the_valence_band_top_percent": {"O 2p": 59, "Mn 3d": 32, "Zr 4d": 3, "Ta 5d": 2, "the rest": 4}, "shares_within_0.3_eV_of_the_conduction_band_bottom_percent": {"Mn 3d": 50, "O 2p": 29, "Zr 4d": 12, "Ta 5d": 3, "the rest": 6}, "shares_of_the_highest_filled_state_percent": {"O 2p": 67, "Mn 3d": 27, "Zr 4d": 3, "Ta 5d": 1, "the rest": 3}, "shares_of_the_lowest_empty_state_percent": {"Mn 3d": 48, "O 2p": 26, "Zr 4d": 15, "Ta 5d": 5, "the rest": 5}, "other_spins_edge_below_the_valence_band_top_eV": 0.4, "other_spins_edge_above_the_conduction_band_bottom_eV": 1.69, "top_and_bottom_have_opposite_spins": false}, "structure": {"cell": {"a": 6.813, "b": 6.64, "c": 6.401, "beta": 92.61}, "sites": [["Mn", "2a", 0, 0, 0], ["Zr", "4i", 0.4939, 0, 0.2451], ["Ta", "2c", 0, 0, 0.5], ["O", "4g", 0, 0.2953, 0], ["O", "4h", 0, 0.2986, 0.5], ["O", "4i", 0.1769, 0, 0.252], ["O", "4i", 0.205, 0, 0.7226]], "relaxed_in": "r²SCAN+U (U = 1.7 eV on Mn)", "starting_structure": "a calculated one from the Alexandria database"}, "ground_state": {"method": "r²SCAN+U", "program": "our DFT code", "energy_above_hull_meV_per_atom": 56, "magnetic_order": "ferromagnetic", "kind_of_order_is_decided_in_this_method": false}, "notes_on_the_results": {"notes": ["The remaining notes are on the crystal's structure and ground state.", "The magnetic order is undecided, since the lowest states are too close to rank with confidence.", "The electrons with a U may settle in several states, and this is the lowest that a search found in this cell."]}, "run_times": {"this_property": ["Our DFT code, r²SCAN+U single point with density of states (12 atoms, 144 k-points, 1,296-point k-mesh for the density of states, spin-polarised): 46 s on 16 vCPUs (AMD EPYC)."]}}